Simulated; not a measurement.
{"fragment": "Co", "formula": "Co", "covered_by": "Si*, 15 in the cell, or 12.8 a nm²", "face": "CoSi(100)", "about": "Part of a network of reactions for the thermal atomic layer deposition of CoSi on itself. The slab was cut from the crystal at rev-vdW-DF2's lattice (a = 4.419 Å), and is 7.5 Å thick, with its lowest 50% of atoms held and Co and Si outermost. In rev-vdW-DF2 it had the lowest surface energy, by only 1 to 3%, of 29 endings of 6 low-index faces that aren't polar, each in its smallest cell, at chemical potentials midway between those of the film's equilibria with its two neighbouring solids. In rev-vdW-DF2's tests of this slab with Cl, CO and an adatom, a finer k-mesh than the energies' moved an energy of adsorption by up to 0.008 eV (0.5%), a wider cell (where the site was the same) by 0.005 eV (0.3%), and more held layers by 0.01 eV (0.7%), where the percentages are of those energies' mean size. The clean slab has no moment in rev-vdW-DF2, but r²SCAN+rVV10 has a magnetic state that is 20 meV an atom lower, which isn't used.", "method": "Plane-wave PAW DFT in our DFT code. rev-vdW-DF2 made the structures and vibrations, from starts that learned potentials proposed, and r²SCAN+rVV10, optB88-vdW and RPBE are single points on those structures. optB88-vdW is close kin to rev-vdW-DF2, so their agreement shows little. RPBE has no dispersion, so it binds large fragments too weakly, to the slab and to each other. A star marks what is adsorbed. Energies are electronic, with no zero-point energy unless they say so. PET-MAD ran with D3 dispersion. The slab is Co48Si48, with its lowest 48 atoms held, in a cell of 1.17 nm² by 22.5 Å, with a dipole correction. Its k-mesh is 2×2 shifted for structures and 3×3 for energies, which are extrapolated from a Gaussian smearing of 0.2 eV. Each energy had a search for lower electronic states. rev-vdW-DF2's also tested for a magnet, and the other methods have spin only where it found one. In a bond or a structure the slab's atoms are marked (s) and the layer's (l), and z is from the slab's highest atom under the layer alone. Atoms count as bonded within 1.22 times the sum of their covalent radii plus 0.1 Å, and hollows of different stacking aren't told apart. Wavenumbers are with the slab held still, so by the reduced mass the stretch of a bond to one of its atoms is too low, by up to about half where that atom is much the lighter. The layer is held still too, so the stretch of a heavy atom's bond to one of its light atoms can be several times too low. The layer serves as the surface. Its atoms stay near their places in the lowest arrangement found in which all touch the slab, and none of the slab's moves by over about 1.8 Å. Each energy is taken against that layer alone. Whatever the equation names is added to the whole layer. Whether such a layer would form, or last at a process's temperature, isn't tested here.", "the_layer_alone_in_rev-vdW-DF2": {"copies_by_their_bonds": {"Si to 1 Co and 1 Si": 6, "Si to 1 Co": 6, "Si to 1 Co and 2 Si": 3}, "contacts_of_bonding_length_between_copies": {"Si–Si": 21}}, "known_errors": ["Against 9 binding energies of H, O and small molecules on Ru, Rh and Ir, derived from measurements, the mean absolute error was 0.33 eV (29% of the mean size) in rev-vdW-DF2, 0.49 (43%) in r²SCAN+rVV10, 0.33 (29%) in optB88-vdW and 0.29 (25%) in RPBE. In rev-vdW-DF2, all of them were too strong. RPBE's error is mostly that of NH₃ and two alkanes, which it binds too weakly or not at all. In rev-vdW-DF2, 7 differences between them of over 0.2 eV (0.61 on average) were 25% off, and 100% had the right sign. So rev-vdW-DF2 missed our pass mark (0.2 eV and 25%, with differences under 50% off and 85% right in sign). Trends between faces are barely tested. No measured case had a halogen, a precursor or a large ligand, or was on Mo or a compound.", "That check is of clean faces. Among spectators only two values were checked, water's binding among O on Ru and CO's barrier to burning among O on Rh (with 0.44 of a layer, against the measured 0.5), and the mean absolute error was 0.18 eV (20% of the mean size) in rev-vdW-DF2, 0.33 (37%) in r²SCAN+rVV10, 0.18 (21%) in optB88-vdW and 0.27 (30%) in RPBE. These are too few for a pass.", "A lower arrangement may exist. A fragment that is no step's reactant has seldom had such a start.", "Of 161 random states and tops on covered faces, a search twice as long from another seed found one lower by over 0.1 eV for 29 (18%), by 1.12 eV at most, and only a higher one for 25. It found one for 1 of the 2 that had none.", "In 14 random cases with no spin in the narrower cells, VASP's r²SCAN+rVV10 gave the saddles' heights over their two ends within 0.008 eV of this program's on average (1.0% of their mean size), and 0.04 eV at worst."], "search": "The learned potential PET-MAD relaxed 32 starts. Another learned potential relaxed the lowest again, with more starts. DFT relaxed 2 of the proposed structures.", "reaction": "Co(solid) → Co*", "its_energy_eV": {"covered": {"rev-vdW-DF2": -0.21, "r²SCAN+rVV10": -0.11, "optB88-vdW": -0.18, "RPBE": -0.17, "range": "0.10 eV, 60% of their mean size (0.10 eV without RPBE)", "signs": "agree"}, "clean": {"rev-vdW-DF2": 1.12, "optB88-vdW": 1.08, "RPBE": 0.96}}, "rise_from_the_clean_face_eV": {"rev-vdW-DF2": -1.33, "r²SCAN+rVV10": -1.62, "optB88-vdW": -1.26, "RPBE": -1.13, "range": "0.49 eV, 37% of their mean size (0.36 eV without RPBE)", "signs": "agree"}, "in_rev-vdW-DF2": {"bonded": "Co to 3 Co and 5 Si", "bonded_on_the_clean_face": "Co to 3 Co and 2 Si", "bonds_to_the_slab_Å": {"Co1–Si(s)": [2.18, 2.22], "Co1–Si(l)": [2.21, 2.23, 2.27], "Co1–Co(s)": [2.63, 2.63, 2.78]}, "bader_charge_e": -0.67, "work_function_eV": {"the_layer_alone": 4.51, "with_it": 4.56}, "wavenumbers_cm-1": "223 269 296", "structure_Å": "Co1 0.00 0.00 1.02; Co(s) -1.73 0.21 -0.96; Si(s) 0.45 -0.72 -0.99; Si(s) -0.11 1.97 -0.01; Co(s) 2.17 0.91 -0.15; Co(s) -1.09 -2.30 -0.10; Si(l) -2.20 0.44 1.38; Si(l) -1.16 -1.50 2.15; Si(l) 2.01 -0.29 1.95"}, "notes": ["The solid metal has r²SCAN+rVV10's own change with spin, which is larger than rev-vdW-DF2's. So no energy against it is given in that method where the surface takes rev-vdW-DF2's."], "notes_on_the_results": {"doubts": ["Co* moves an atom of the slab or the layer by 0.95 Å, so it doesn't simply lie on the face as that was cut.", "Co* on the clean face has a moment, but r²SCAN+rVV10 would make the whole slab a magnet. So that method ran without spin, and its energy includes rev-vdW-DF2's change with spin, of -0.08 eV."]}, "run_times": ["a search for a fragment's layers with the learned potential PET-MAD (120 atoms): 4,148 s on 16 vCPUs (AMD EPYC).", "anneals by molecular dynamics, and relaxations with a learned potential, and not DFT (111 atoms): 168 s on one shared H100.", "relaxations with a learned potential, and not DFT, 2 runs (111 to 112 atoms): 1 to 7 s each on one shared H100.", "rev-vdW-DF2 relaxation of a slab in our DFT code, 6 runs (111 to 112 atoms): 69 to 193 s each on 16 vCPUs (AMD EPYC, Intel Xeon).", "rev-vdW-DF2 single point on a slab in our DFT code, with a search for lower electronic states, 3 runs (111 to 112 atoms): 65 to 1,135 s each on 16 vCPUs (AMD EPYC, Intel Xeon).", "a search for a fragment's poses with the learned potential PET-MAD (112 atoms): 130 s on 16 vCPUs (Intel Xeon).", "r²SCAN+rVV10 single point on a slab in our DFT code, with a search for lower electronic states, 2 runs (111 to 112 atoms): 265 to 399 s each on 16 vCPUs (AMD EPYC, Intel Xeon).", "optB88-vdW single point on a slab in our DFT code, with a search for lower electronic states, 2 runs (111 to 112 atoms): 66 to 67 s each on 16 vCPUs (AMD EPYC, Intel Xeon).", "RPBE single point on a slab in our DFT code, with a search for lower electronic states, 2 runs (111 to 112 atoms): 51 to 77 s each on 16 vCPUs (AMD EPYC, Intel Xeon).", "rev-vdW-DF2 force constants of an adsorbate by finite differences in our DFT code (112 atoms): 290 s on 16 vCPUs (Intel Xeon)."]}